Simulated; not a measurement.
{"material": "amorphous Si₉₀B₁₀ oxide", "family": "silicate glasses and oxynitrides", "design": {"base": "Si", "second": "B", "second_percent": 10, "third": null, "third_percent": 0, "fourth": null, "fourth_percent": 0, "nitrogen": 0}, "nominal_atomic_percent": {"B": 3.39, "O": 66.1, "Si": 30.51}, "method": "One cell of this glass, which learned potentials quenched from the melt and DFT then relaxed. One cell's values scatter about the glass's. Springs kept the hot anions from pairing. So fast a quench leaves more disorder than a real glass has, and the composition may really crystallise or unmix. VASP then calculated the cells in r²SCAN+rVV10 at one k-point, without spin. A cell counts as relaxed if no force is over 0.15 eV/Å. A learned potential proposes how the ions follow a strain or a field, and directions in which it slides are pinned. That can leave one cell's modulus a fifth too high. The moduli are Voigt's averages, an upper bound. Neighbours are counted within 1.32 times the cation's usual distance to its three nearest anions, and their means are over the cations. The mean bond length averages each kind of bond's median. The formation energy is from the elements' crystals and molecules, whose runs had their own cutoff and k-meshes, with no correction. The electrons' responses are plain r²SCAN's. The spectrum is of independent electrons on a finer mesh, with the empty bands raised by HSE06's shift. Tauc's line is fitted where α is 30,000 to 200,000 per cm, and no gap is given where it ends well below the cells' lowest transitions. The index is at 633 nm, from ε∞ in a finite field, with that spectrum's dispersion.", "check_against_measurements": {"summary": "Against measurements on dense films and bulk glasses of oxides and oxynitrides, this method's mean error, and its root-mean-square error in a change, were: density 1% low and 5% (45 cases); Young's modulus 18% low and 21% (29 cases); index 1% high and 3% (34 cases); dielectric constant κ 3% low and 37% (76 cases); Tauc gap 13% low and 23% (31 cases, and 1 with no value). Over amorphous materials of all sorts, they were 1% high and 2% for 50 bond lengths, and 1% high and 13% for 53 coordination numbers. No formation energy or thermal conductivity was compared.", "properties": {"density": {"bar": "met", "least_change_taken_as_resolved": "12%"}, "Young's modulus": {"bar": "missed, with an error in a change of 21% (23% among films), against a bar of 11% and 64% for predicting no change", "least_change_taken_as_resolved": "26%"}, "refractive index": {"bar": "missed, with an error in a change of 4.1% among films, against a bar of 3.5% and 19% for predicting no change", "least_change_taken_as_resolved": "7%"}, "dielectric constant κ": {"bar": "missed, with an error in a change of 37% (45% among films), against a bar of 15% and 90% for predicting no change", "least_change_taken_as_resolved": "45%"}, "Tauc gap": {"bar": "missed, with an error in a change of 23%, against a bar of 9% and 39% for predicting no change", "least_change_taken_as_resolved": "26%"}, "mean bond length": {"bar": "missed, with an error in a change of 2.7% among films, against a bar of 2% and 22% for predicting no change", "least_change_taken_as_resolved": "4%"}, "mean coordination number": {"bar": "missed, with an error in a change of 13% (15% among films), against a bar of 10% and 69% for predicting no change", "least_change_taken_as_resolved": "17%"}}}, "atoms_in_the_cell": {"B": 4, "O": 66, "Si": 30}, "density_g_per_cm3": 2.2, "youngs_modulus_gpa": 64.247, "mean_coordination": 3.882, "mean_bond_length_angstrom": 1.598, "formation_energy_ev_per_atom": -2.907, "static_dielectric_constant": 3.7, "refractive_index": 1.464, "tauc_gap_ev": 8.339, "bulk_modulus_gpa": 40.13, "shear_modulus_gpa": 26.05, "electronic_dielectric_constant": 2.121, "hse06_gap_between_levels_at_gamma_ev": 7.347, "failures": [], "structure_from_the_learned_potential": {"cubic_cell_side_angstrom": 11.353, "positions_angstrom": {"B": [[3.876, 2.528, 5.423], [2.911, 5.744, 1.295], [7.931, 6.605, 6.523], [5.44, 8.121, 9.777]], "O": [[1.967, 9.039, 0.089], [7.9, 1.853, 10.105], [10.179, 0.653, 10.648], [3.989, 10.123, 1.237], [2.902, 4.641, 2.122], [1.521, 2.95, 9.199], [0.415, 8.89, 2.363], [6.177, 4.891, 8.918], [4.548, 0.096, 7.651], [6.348, 11.169, 9.419], [8.41, 6.03, 9.569], [0.552, 9.573, 4.913], [9.614, 9.096, 3.928], [9.718, 9.872, 9.089], [2.013, 0.275, 0.331], [3.637, 4.527, 9.546], [2.796, 2.769, 0.109], [7.144, 9.351, 4.538], [5.635, 5.662, 2.663], [6.269, 8.661, 10.729], [3.493, 3.491, 4.547], [5.299, 4.637, 0.148], [8.517, 0.469, 7.903], [8.886, 9.588, 6.51], [10.825, 9.736, 0.138], [7.106, 8.988, 1.873], [8.188, 5.285, 6.948], [10.771, 2.536, 4.04], [1.106, 8.788, 7.362], [0.206, 5.05, 10.068], [1.119, 1.958, 2.092], [1.347, 6.106, 6.663], [3.979, 1.212, 5.042], [2.303, 5.717, 0.09], [3.062, 10.58, 3.705], [7.103, 7.157, 7.506], [7.065, 6.33, 0.544], [4.169, 2.774, 6.731], [10.184, 2.963, 9.588], [8.426, 7.23, 5.436], [8.254, 10.398, 11.294], [10.63, 6.748, 7.547], [3.503, 6.091, 4.166], [9.45, 5.339, 0.461], [0.212, 7.207, 0.261], [2.267, 10.848, 6.311], [10.996, 10.96, 7.045], [1.47, 7.107, 9.239], [1.163, 4.566, 3.946], [3.998, 2.013, 9.239], [9.993, 4.54, 2.768], [3.556, 6.895, 1.681], [9.481, 2.719, 0.786], [3.705, 1.23, 2.091], [8.777, 7.974, 11.344], [7.5, 4.079, 1.758], [5.113, 8.168, 3.43], [11.206, 4.089, 7.566], [5.602, 10.799, 3.085], [10.949, 11.318, 3.148], [6.346, 1.979, 7.961], [1.45, 1.155, 4.576], [4.906, 6.87, 9.928], [3.726, 10.571, 10.02], [10.467, 5.012, 5.294], [5.081, 8.908, 8.708]], "Si": [[0.362, 1.378, 3.418], [9.414, 2.06, 10.655], [6.252, 9.314, 3.205], [8.488, 6.41, 11.127], [4.108, 11.064, 2.545], [0.518, 8.717, 0.749], [4.748, 1.721, 7.836], [2.977, 3.078, 9.883], [4.475, 6.754, 3.03], [1.07, 6.292, 10.587], [7.534, 8.998, 0.319], [2.407, 1.616, 1.157], [7.301, 1.015, 8.849], [2.758, 4.687, 3.757], [7.416, 5.746, 8.343], [0.854, 10.063, 6.424], [10.947, 4.154, 4.009], [2.708, 0.22, 4.935], [9.517, 10.569, 7.632], [2.929, 10.325, 0.028], [9.731, 10.464, 10.612], [9.113, 4.134, 1.483], [0.126, 3.758, 9.114], [0.859, 7.263, 7.748], [8.546, 8.832, 5.123], [6.336, 5.121, 1.317], [4.928, 10.514, 8.935], [11.166, 5.425, 6.682], [5.002, 5.255, 10.001], [11.055, 9.733, 3.554]]}}, "structure_relaxed_by_dft": {"cubic_cell_side_angstrom": 11.359, "positions_angstrom": {"B": [[3.872, 2.537, 5.431], [2.915, 5.743, 1.294], [7.94, 6.613, 6.532], [5.434, 8.125, 9.786]], "O": [[1.965, 9.044, 0.085], [7.907, 1.852, 10.115], [10.183, 0.643, 10.652], [3.994, 10.137, 1.233], [2.918, 4.639, 2.126], [1.521, 2.938, 9.203], [0.424, 8.895, 2.368], [6.19, 4.894, 8.943], [4.545, 0.101, 7.657], [6.356, 11.171, 9.415], [8.439, 6.038, 9.565], [0.549, 9.593, 4.922], [9.621, 9.103, 3.929], [9.725, 9.867, 9.091], [2.023, 0.276, 0.324], [3.633, 4.529, 9.548], [2.788, 2.779, 0.112], [7.147, 9.356, 4.54], [5.641, 5.696, 2.651], [6.263, 8.661, 10.741], [3.482, 3.498, 4.559], [5.278, 4.641, 0.157], [8.529, 0.468, 7.915], [8.904, 9.601, 6.507], [10.829, 9.729, 0.141], [7.103, 8.994, 1.874], [8.198, 5.285, 6.96], [10.779, 2.541, 4.045], [1.092, 8.796, 7.369], [0.213, 5.046, 10.067], [1.112, 1.959, 2.085], [1.355, 6.109, 6.67], [3.978, 1.218, 5.042], [2.305, 5.71, 0.088], [3.061, 10.586, 3.7], [7.109, 7.164, 7.525], [7.066, 6.316, 0.509], [4.164, 2.771, 6.747], [10.193, 2.955, 9.599], [8.44, 7.242, 5.448], [8.258, 10.397, 11.295], [10.639, 6.749, 7.559], [3.503, 6.101, 4.164], [9.459, 5.333, 0.454], [0.217, 7.201, 0.27], [2.276, 10.859, 6.316], [11.01, 10.98, 7.057], [1.468, 7.111, 9.248], [1.162, 4.572, 3.938], [4.006, 2.013, 9.26], [10.0, 4.545, 2.767], [3.547, 6.904, 1.68], [9.489, 2.716, 0.791], [3.701, 1.236, 2.092], [8.778, 7.974, 11.359], [7.502, 4.088, 1.755], [5.101, 8.194, 3.427], [11.215, 4.089, 7.57], [5.606, 10.818, 3.085], [10.954, 11.325, 3.143], [6.35, 1.983, 7.971], [1.45, 1.147, 4.57], [4.897, 6.873, 9.939], [3.735, 10.564, 10.023], [10.479, 5.022, 5.298], [5.091, 8.911, 8.707]], "Si": [[0.358, 1.382, 3.417], [9.422, 2.053, 10.667], [6.253, 9.33, 3.208], [8.502, 6.409, 11.126], [4.112, 11.076, 2.543], [0.522, 8.716, 0.753], [4.75, 1.725, 7.851], [2.976, 3.079, 9.891], [4.471, 6.776, 3.03], [1.073, 6.289, 10.595], [7.53, 8.999, 0.319], [2.404, 1.619, 1.157], [7.309, 1.017, 8.855], [2.759, 4.692, 3.76], [7.425, 5.749, 8.355], [0.86, 10.079, 6.433], [10.953, 4.162, 4.01], [2.713, 0.221, 4.935], [9.53, 10.576, 7.636], [2.932, 10.327, 0.023], [9.738, 10.457, 10.616], [9.117, 4.134, 1.484], [0.126, 3.75, 9.118], [0.863, 7.268, 7.755], [8.552, 8.841, 5.124], [6.334, 5.126, 1.312], [4.934, 10.516, 8.933], [11.177, 5.428, 6.689], [4.997, 5.259, 10.009], [11.063, 9.74, 3.556]]}}, "run_times": ["melt and quench on the learned potential PET-MAD-S 1.6 (with VASP's single points, to correct its pressure), 6 runs (98 to 103 atoms): 2,833 to 8,096 s each on 4 vCPUs (AMD EPYC, Intel Xeon).", "r²SCAN+rVV10 relaxation in VASP, 6 runs (98 to 103 atoms): 263 to 503 s each on 16 vCPUs (AMD EPYC, Intel Xeon).", "r²SCAN response to a field in VASP, 4 runs (98 to 100 atoms): 1,167 to 2,490 s each on 16 vCPUs (AMD EPYC).", "r²SCAN response to a field in VASP (again, by damped steps, as the Born charges had missed their sum rule), 3 runs (100 atoms): 1,241 to 2,400 s each on 16 vCPUs (AMD EPYC, Intel Xeon).", "r²SCAN+rVV10 force constants in VASP, 4 runs (98 to 100 atoms): 507 to 675 s each on 16 vCPUs (AMD EPYC).", "r²SCAN+rVV10 elastic constants in VASP, 6 runs (98 to 103 atoms): 654 to 1,532 s each on 16 vCPUs (AMD EPYC).", "HSE06 levels in VASP, 4 runs (98 to 100 atoms): 120 to 163 s each on 16 vCPUs (AMD EPYC, Intel Xeon).", "r²SCAN optical spectrum in VASP, 4 runs (98 to 100 atoms): 346 to 605 s each on 16 vCPUs (AMD EPYC, Intel Xeon)."]}